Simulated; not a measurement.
{"formula": "Rb2TaNiSe4", "space_group": "Fddd", "property": "orbital make-up of the electronic states", "method": {"name": "r²SCAN+rVV10, with Löwdin's projections of the states", "program": "our DFT code", "known_error": "In our tests on 61 crystals, our DFT code and VASP agreed within 0.05 eV on a centre and 1 point on a share nine times in ten, but another choice of orbitals often changes a share by 10 to 60% of itself, and typically moves a centre by 0.1 eV, or by 0.3 for an early metal's d and 0.7 for a metal's p."}, "notes": ["Our DFT code projects the states on free atoms' orbitals, made orthogonal by Löwdin's method, and our own script averages over energy, so counts and shares are approximate.", "A shell's centre is the mean energy of the middle 80% of its filled states, over all its element's atoms, and its marks are the means around their 10% and 90% points. Its count includes its share of the bonds, so a formally empty shell has one too.", "Energies are from the valence-band top, and states are counted down to −12 eV, or −17 for Rb 4p, Ta 5d and Se 4p. A shell may have gaps between its marks, so its centre is a mean and needn't be a level. Weight in a distant band can pull a mark far out, and the centre too.", "The shares of the highest filled and the lowest empty state are means over any states that are degenerate with them. Those within 0.3 eV can differ, since a flatter band nearby can outweigh that state.", "The rest of the states lies in shells that aren't named, such as most elements' outer s, or in no orbital, as between the atoms. Most metals' empty p shells aren't projected on, so their neighbours' counts and shares take in part of that weight.", "These states are calculated without spin–orbit coupling, which would split Rb 4p, Se 4p and Ta 5d.", "The remaining notes are on the crystal's structure and ground state.", "r²SCAN's large moments can open a gap in a chalcogenide or pnictide of Fe, Co or Ni that is really a metal, as FeSe is, though a real gap may also be over twice as wide.", "r²SCAN+rVV10 can choose the wrong magnetic order, or give one to a crystal that really has none."], "values": {"filled_shells": {"Rb 4p": {"electrons_per_atom": 6.0, "centre_eV": -11.34, "lower_mark_eV": -11.4, "upper_mark_eV": -11.3}, "Ni 3d": {"electrons_per_atom": 8.7, "centre_eV": -1.66, "lower_mark_eV": -3.7, "upper_mark_eV": -0.2}, "Ta 5d": {"electrons_per_atom": 3.9, "centre_eV": null, "lower_mark_eV": null, "upper_mark_eV": -1.0}, "Se 4p": {"electrons_per_atom": 4.7, "centre_eV": -2.91, "lower_mark_eV": -4.4, "upper_mark_eV": -1.1}}, "shares_within_0.3_eV_of_the_valence_band_top_percent": {"Ni 3d": 63, "Se 4p": 30, "Ta 5d": 3, "the rest": 3}, "shares_within_0.3_eV_of_the_conduction_band_bottom_percent": {"Ni 3d": 63, "Se 4p": 27, "Ta 5d": 7, "the rest": 4}, "shares_of_the_highest_filled_state_percent": {"Ni 3d": 49, "Se 4p": 45, "Ta 5d": 3, "the rest": 3}, "shares_of_the_lowest_empty_state_percent": {"Ni 3d": 55, "Se 4p": 33, "Ta 5d": 7, "the rest": 4}}, "structure": {"origin_choice": 2, "cell": {"a": 5.688, "b": 13.978, "c": 23.997}, "sites": [["Rb", "16g", 0.125, 0.125, 0.3027], ["Ni", "8a", 0.125, 0.125, 0.125], ["Ta", "8b", 0.125, 0.125, 0.625], ["Se", "32h", 0.1217, 0.2738, 0.43]], "relaxed_in": "r²SCAN+rVV10", "starting_structure": "a calculated one from the Alexandria database"}, "ground_state": {"method": "r²SCAN+rVV10", "program": "our DFT code", "energy_above_hull_meV_per_atom": 17, "magnetic_order": "antiferromagnetic"}, "notes_on_the_results": {"notes": ["Part of Ta 5d lies far down, among the s bands, which pull its lower mark down to −8.3 eV, and can pull its centre too, which comes out at −3.13 eV, so neither is given as a value.", "The highest energy at which Rb 4p holds most of the states is −11.19 eV, and the next band begins 5.85 eV above that."]}, "run_times": {"this_property": ["Our DFT code, r²SCAN+rVV10 single point with density of states (16 atoms, 6×6×6 k-mesh, 11×11×11 k-mesh for the density of states, spin-polarised): 17 min on 16 vCPUs (Intel Xeon)."]}}